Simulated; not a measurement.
{"material": "amorphous Ga₀.₈Zr₀.₂O₀.₉₇N₀.₄₂ on 4H-SiC", "family": "amorphous insulators on GaN and silicon carbide", "design": {"channel": "4H-SiC", "host": "Ga", "guest": "Zr", "share": 0.2, "nitrogen": 0.3}, "what": "one periodic stack of amorphous Ga₀.₈Zr₀.₂O₀.₉₇N₀.₄₂ and 4H-SiC(0001), with two interfaces", "formula": "Ga40Zr10C120H24N24O56Si120", "method": "Quenched from the melt with the learned potential PET-MAD, and partly relaxed in r²SCAN with the channel's inner planes held. The barriers use this stack's line-up, HSE06 edges for the channel, and dielectric-dependent PBE0 edges for the vibrating glass. The channel is two mirrored halves, whose backs are capped with hydrogen and face each other across a gap.", "check_against_measurements": {"summary": "Barriers for holes were compared with 18 photoemission values from three groups, mostly of simple oxides on GaN. A change of insulator within one group's values was 0.63 eV off, against 1.03 eV for predicting no change, but among the metal oxides alone it was hardly better than predicting no change. Barriers for electrons failed the same check (1.6 eV off, no better than no change), and oxynitrides, the interface's own dipole and the other properties are unchecked.", "properties": {"barrier for holes": {"bar": "missed, with an error in a change of 0.63 eV, where 0.5 was allowed and predicting no change gives 1.03", "least_change_taken_as_resolved": "0.65 eV"}}, "failed": {"barrier for electrons": "an error in a change of 1.63 eV, against a bar of 0.50 and 1.60 for predicting no change"}}, "known_limit": "Against 12 measured cases on GaN and SiC, ten of this method's conduction edges were within about 0.8 eV, as often high as low. MgO's was about 3 eV too low, and that of an oxide of Al and Ti 1.5 eV too high. So a change in the barrier for electrons between insulators was no better than predicting none.", "caveats": ["By our own rule, a cell is partly crystallised if its cations' strongest Bragg peak is over half a perfect crystal's. Glassy ones have 0.15 to 0.4 of it, and some lie between.", "The hybrid's gaps of these glasses can miss those of real films by about 2 eV either way. Silica's is 9.9 eV against a measured 8.9 (Afanas'ev and Stesmans, 2000), and MgO's barriers on GaN are 2.3 eV for holes and 0.1 for electrons, against a measured 1.2 and 2.8 (Supardan and colleagues, 2019)."], "quench_ps": 13.8, "partly_crystallised": false, "strongest_bragg_peak_of_the_cations": 0.307, "barriers_ev": {"electrons": -0.957, "holes": 1.525}, "r2scan_gap_at_one_k_point_ev": 1.852, "largest_force_left_ev_angstrom": 0.029, "structure_from_learned_potential": {"lattice_angstrom": [[9.228, 5.328, 0.0], [-9.228, 5.328, 0.0], [0.0, 0.0, 45.666]], "sites_fractional": [["Si", 0.9953, 0.4991, 0.5999], ["Si", 0.1712, 0.8333, 0.6004], ["Si", 0.0022, 0.0045, 0.5995], ["Si", 0.1727, 0.346, 0.6017], ["Si", 0.3363, 0.6714, 0.5983], ["Si", 0.3282, 0.1639, 0.6021], ["Si", 0.5, 0.4996, 0.5998], ["Si", 0.6665, 0.8304, 0.5992], ["Si", 0.5067, 0.0021, 0.6016], ["Si", 0.6662, 0.3364, 0.5995], ["Si", 0.8324, 0.6645, 0.601], ["Si", 0.8403, 0.1721, 0.5999], ["C", 0.1654, 0.6664, 0.5865], ["C", 0.337, 0.0008, 0.5876], ["C", 0.1676, 0.173, 0.5871], ["C", 0.3376, 0.5048, 0.5858], ["C", 0.5031, 0.8372, 0.5857], ["C", 0.4966, 0.331, 0.5871], ["C", 0.6677, 0.6648, 0.5861], ["C", 0.8344, 0.0008, 0.5865], ["C", 0.6698, 0.1695, 0.587], ["C", 0.8319, 0.5008, 0.5854], ["C", 0.0028, 0.835, 0.5879], ["C", 0.0046, 0.338, 0.5862], ["Si", 0.1661, 0.6666, 0.545], ["Si", 0.3343, 0.0003, 0.5456], ["Si", 0.167, 0.1684, 0.5455], ["Si", 0.3339, 0.5004, 0.5448], ["Si", 0.5006, 0.8345, 0.5447], ["Si", 0.4989, 0.3325, 0.5454], ["Si", 0.6668, 0.6659, 0.545], ["Si", 0.8336, 0.0003, 0.545], ["Si", 0.6669, 0.1669, 0.5453], ["Si", 0.8328, 0.5, 0.5447], ["Si", 0.0005, 0.8334, 0.5455], ["Si", 0.001, 0.3341, 0.5451], ["C", 0.1667, 0.5, 0.5313], ["C", 0.3333, 0.8333, 0.5313], ["C", 0.1667, 1.0, 0.5313], ["C", 0.3333, 0.3333, 0.5313], ["C", 0.5, 0.6667, 0.5313], ["C", 0.5, 0.1667, 0.5313], ["C", 0.6667, 0.5, 0.5313], ["C", 0.8333, 0.8333, 0.5313], ["C", 0.6667, 1.0, 0.5313], ["C", 0.8333, 0.3333, 0.5313], ["C", 0.0, 0.6667, 0.5313], ["C", 0.0, 0.1667, 0.5313], ["Si", 0.1667, 0.5, 0.4898], ["Si", 0.3333, 0.8333, 0.4898], ["Si", 0.1667, 1.0, 0.4898], ["Si", 0.3333, 0.3333, 0.4898], ["Si", 0.5, 0.6667, 0.4898], ["Si", 0.5, 0.1667, 0.4898], ["Si", 0.6667, 0.5, 0.4898], ["Si", 0.8333, 0.8333, 0.4898], ["Si", 0.6667, 1.0, 0.4898], ["Si", 0.8333, 0.3333, 0.4898], ["Si", 0.0, 0.6667, 0.4898], ["Si", 0.0, 0.1667, 0.4898], ["C", 0.1667, 0.6667, 0.476], ["C", 0.3333, 0.0, 0.476], ["C", 0.1667, 0.1667, 0.476], ["C", 0.3333, 0.5, 0.476], ["C", 0.5, 0.8333, 0.476], ["C", 0.5, 0.3333, 0.476], ["C", 0.6667, 0.6667, 0.476], ["C", 0.8333, 0.0, 0.476], ["C", 0.6667, 0.1667, 0.476], ["C", 0.8333, 0.5, 0.476], ["C", 0.0, 0.8333, 0.476], ["C", 0.0, 0.3333, 0.476], ["Si", 0.1667, 0.6667, 0.4347], ["Si", 0.3333, 0.0, 0.4347], ["Si", 0.1667, 0.1667, 0.4347], ["Si", 0.3333, 0.5, 0.4347], ["Si", 0.5, 0.8333, 0.4347], ["Si", 0.5, 0.3333, 0.4347], ["Si", 0.6667, 0.6667, 0.4347], ["Si", 0.8333, 0.0, 0.4347], ["Si", 0.6667, 0.1667, 0.4347], ["Si", 0.8333, 0.5, 0.4347], ["Si", 0.0, 0.8333, 0.4347], ["Si", 0.0, 0.3333, 0.4347], ["C", 1.0, 0.5, 0.421], ["C", 0.1667, 0.8333, 0.421], ["C", 0.0, 0.0, 0.421], ["C", 0.1667, 0.3333, 0.421], ["C", 0.3333, 0.6667, 0.421], ["C", 0.3333, 0.1667, 0.421], ["C", 0.5, 0.5, 0.421], ["C", 0.6667, 0.8333, 0.421], ["C", 0.5, 1.0, 0.421], ["C", 0.6667, 0.3333, 0.421], ["C", 0.8333, 0.6667, 0.421], ["C", 0.8333, 0.1667, 0.421], ["Si", 1.0, 0.5, 0.3796], ["Si", 0.1667, 0.8333, 0.3796], ["Si", 0.0, 0.0, 0.3796], ["Si", 0.1667, 0.3333, 0.3796], ["Si", 0.3333, 0.6667, 0.3796], ["Si", 0.3333, 0.1667, 0.3796], ["Si", 0.5, 0.5, 0.3796], ["Si", 0.6667, 0.8333, 0.3796], ["Si", 0.5, 1.0, 0.3796], ["Si", 0.6667, 0.3333, 0.3796], ["Si", 0.8333, 0.6667, 0.3796], ["Si", 0.8333, 0.1667, 0.3796], ["C", 0.1667, 0.6667, 0.3657], ["C", 0.3333, 0.0, 0.3657], ["C", 0.1667, 0.1667, 0.3657], ["C", 0.3333, 0.5, 0.3657], ["C", 0.5, 0.8333, 0.3657], ["C", 0.5, 0.3333, 0.3657], ["C", 0.6667, 0.6667, 0.3657], ["C", 0.8333, 0.0, 0.3657], ["C", 0.6667, 0.1667, 0.3657], ["C", 0.8333, 0.5, 0.3657], ["C", 0.0, 0.8333, 0.3657], ["C", 0.0, 0.3333, 0.3657], ["H", 0.1667, 0.6667, 0.3423], ["H", 0.3333, 0.0, 0.3423], ["H", 0.1667, 0.1667, 0.3423], ["H", 0.3333, 0.5, 0.3423], ["H", 0.5, 0.8333, 0.3423], ["H", 0.5, 0.3333, 0.3423], ["H", 0.6667, 0.6667, 0.3423], ["H", 0.8333, 0.0, 0.3423], ["H", 0.6667, 0.1667, 0.3423], ["H", 0.8333, 0.5, 0.3423], ["H", 0.0, 0.8333, 0.3423], ["H", 0.0, 0.3333, 0.3423], ["Si", 0.9986, 0.5019, 0.9999], ["Si", 0.1671, 0.8365, 0.9989], ["Si", 0.9983, 0.0047, 0.9998], ["Si", 0.1632, 0.3377, 0.9999], ["Si", 0.3322, 0.6684, 0.9994], ["Si", 0.333, 0.1696, 0.0017], ["Si", 0.4978, 0.5015, 0.9974], ["Si", 0.6646, 0.836, 0.0014], ["Si", 0.5005, 0.0035, 0.0005], ["Si", 0.6638, 0.3371, 0.9975], ["Si", 0.8346, 0.6697, 0.9988], ["Si", 0.8294, 0.1681, 0.9996], ["C", 0.1674, 0.6694, 0.0133], ["C", 0.3324, 0.0019, 0.0143], ["C", 0.1648, 0.1706, 0.0133], ["C", 0.3328, 0.5021, 0.0129], ["C", 0.4974, 0.8337, 0.014], ["C", 0.4996, 0.3378, 0.0134], ["C", 0.6653, 0.6669, 0.0123], ["C", 0.8317, 0.0019, 0.0142], ["C", 0.6655, 0.1717, 0.0134], ["C", 0.8314, 0.5023, 0.013], ["C", 0.9992, 0.8365, 0.0131], ["C", 0.9976, 0.3344, 0.014], ["Si", 0.1671, 0.6673, 0.0547], ["Si", 0.3331, 0.0001, 0.0552], ["Si", 0.166, 0.1673, 0.055], ["Si", 0.3334, 0.5003, 0.0547], ["Si", 0.4991, 0.8332, 0.0552], ["Si", 0.5006, 0.3346, 0.0547], ["Si", 0.6664, 0.666, 0.0545], ["Si", 0.8332, 0.0004, 0.0552], ["Si", 0.6667, 0.1683, 0.0547], ["Si", 0.8328, 0.5002, 0.0545], ["Si", 0.9997, 0.8336, 0.0547], ["Si", 0.9995, 0.3334, 0.055], ["C", 0.1667, 0.5, 0.0688], ["C", 0.3333, 0.8333, 0.0688], ["C", 0.1667, 1.0, 0.0688], ["C", 0.3333, 0.3333, 0.0688], ["C", 0.5, 0.6667, 0.0688], ["C", 0.5, 0.1667, 0.0688], ["C", 0.6667, 0.5, 0.0688], ["C", 0.8333, 0.8333, 0.0688], ["C", 0.6667, 1.0, 0.0688], ["C", 0.8333, 0.3333, 0.0688], ["C", 0.0, 0.6667, 0.0688], ["C", 0.0, 0.1667, 0.0688], ["Si", 0.1667, 0.5, 0.1103], ["Si", 0.3333, 0.8333, 0.1103], ["Si", 0.1667, 1.0, 0.1103], ["Si", 0.3333, 0.3333, 0.1103], ["Si", 0.5, 0.6667, 0.1103], ["Si", 0.5, 0.1667, 0.1103], ["Si", 0.6667, 0.5, 0.1103], ["Si", 0.8333, 0.8333, 0.1103], ["Si", 0.6667, 1.0, 0.1103], ["Si", 0.8333, 0.3333, 0.1103], ["Si", 0.0, 0.6667, 0.1103], ["Si", 0.0, 0.1667, 0.1103], ["C", 0.1667, 0.6667, 0.1241], ["C", 0.3333, 0.0, 0.1241], ["C", 0.1667, 0.1667, 0.1241], ["C", 0.3333, 0.5, 0.1241], ["C", 0.5, 0.8333, 0.1241], ["C", 0.5, 0.3333, 0.1241], ["C", 0.6667, 0.6667, 0.1241], ["C", 0.8333, 0.0, 0.1241], ["C", 0.6667, 0.1667, 0.1241], ["C", 0.8333, 0.5, 0.1241], ["C", 0.0, 0.8333, 0.1241], ["C", 0.0, 0.3333, 0.1241], ["Si", 0.1667, 0.6667, 0.1654], ["Si", 0.3333, 0.0, 0.1654], ["Si", 0.1667, 0.1667, 0.1654], ["Si", 0.3333, 0.5, 0.1654], ["Si", 0.5, 0.8333, 0.1654], ["Si", 0.5, 0.3333, 0.1654], ["Si", 0.6667, 0.6667, 0.1654], ["Si", 0.8333, 0.0, 0.1654], ["Si", 0.6667, 0.1667, 0.1654], ["Si", 0.8333, 0.5, 0.1654], ["Si", 0.0, 0.8333, 0.1654], ["Si", 0.0, 0.3333, 0.1654], ["C", 1.0, 0.5, 0.1791], ["C", 0.1667, 0.8333, 0.1791], ["C", 0.0, 0.0, 0.1791], ["C", 0.1667, 0.3333, 0.1791], ["C", 0.3333, 0.6667, 0.1791], ["C", 0.3333, 0.1667, 0.1791], ["C", 0.5, 0.5, 0.1791], ["C", 0.6667, 0.8333, 0.1791], ["C", 0.5, 1.0, 0.1791], ["C", 0.6667, 0.3333, 0.1791], ["C", 0.8333, 0.6667, 0.1791], ["C", 0.8333, 0.1667, 0.1791], ["Si", 1.0, 0.5, 0.2205], ["Si", 0.1667, 0.8333, 0.2205], ["Si", 0.0, 0.0, 0.2205], ["Si", 0.1667, 0.3333, 0.2205], ["Si", 0.3333, 0.6667, 0.2205], ["Si", 0.3333, 0.1667, 0.2205], ["Si", 0.5, 0.5, 0.2205], ["Si", 0.6667, 0.8333, 0.2205], ["Si", 0.5, 1.0, 0.2205], ["Si", 0.6667, 0.3333, 0.2205], ["Si", 0.8333, 0.6667, 0.2205], ["Si", 0.8333, 0.1667, 0.2205], ["C", 0.1667, 0.6667, 0.2344], ["C", 0.3333, 0.0, 0.2344], ["C", 0.1667, 0.1667, 0.2344], ["C", 0.3333, 0.5, 0.2344], ["C", 0.5, 0.8333, 0.2344], ["C", 0.5, 0.3333, 0.2344], ["C", 0.6667, 0.6667, 0.2344], ["C", 0.8333, 0.0, 0.2344], ["C", 0.6667, 0.1667, 0.2344], ["C", 0.8333, 0.5, 0.2344], ["C", 0.0, 0.8333, 0.2344], ["C", 0.0, 0.3333, 0.2344], ["H", 0.1667, 0.6667, 0.2578], ["H", 0.3333, 0.0, 0.2578], ["H", 0.1667, 0.1667, 0.2578], ["H", 0.3333, 0.5, 0.2578], ["H", 0.5, 0.8333, 0.2578], ["H", 0.5, 0.3333, 0.2578], ["H", 0.6667, 0.6667, 0.2578], ["H", 0.8333, 0.0, 0.2578], ["H", 0.6667, 0.1667, 0.2578], ["H", 0.8333, 0.5, 0.2578], ["H", 0.0, 0.8333, 0.2578], ["H", 0.0, 0.3333, 0.2578], ["O", 0.5454, 0.2947, 0.689], ["O", 0.1612, 0.0161, 0.7635], ["Ga", 0.8595, 0.1809, 0.8824], ["Ga", 0.7125, 0.4524, 0.7665], ["Ga", 0.4196, 0.8665, 0.8214], ["O", 0.9925, 0.8317, 0.6795], ["Ga", 0.2392, 0.5904, 0.7847], ["O", 1.0, 0.8542, 0.8133], ["N", 0.2748, 0.7389, 0.7509], ["O", 0.4962, 0.9987, 0.9653], ["O", 0.1753, 0.5109, 0.9028], ["N", 0.7884, 0.552, 0.6907], ["Ga", 0.7927, 0.0944, 0.7138], ["Ga", 0.6014, 0.5676, 0.8748], ["O", 0.0629, 0.4501, 0.8039], ["N", 0.3139, 0.9517, 0.8046], ["Zr", 0.1033, 0.5191, 0.8542], ["N", 0.3786, 0.5281, 0.7851], ["Ga", 0.348, 0.8852, 0.6644], ["N", 0.2726, 0.905, 0.864], ["Ga", 0.0109, 0.8514, 0.9457], ["O", 0.008, 0.0106, 0.6364], ["O", 0.4521, 0.8503, 0.9116], ["O", 0.0076, 0.1452, 0.7986], ["Ga", 0.8153, 0.0035, 0.9438], ["O", 0.748, 0.7698, 0.7944], ["Ga", 0.9622, 0.6342, 0.6662], ["O", 0.8247, 0.6468, 0.6365], ["O", 0.6264, 0.0029, 0.7377], ["O", 0.8497, 0.6768, 0.9619], ["Ga", 0.6015, 0.8853, 0.6635], ["N", 0.4298, 0.1028, 0.7465], ["Ga", 0.3433, 0.9965, 0.9475], ["Ga", 0.3681, 0.4441, 0.8221], ["N", 0.9927, 0.0096, 0.9612], ["O", 0.7919, 0.7161, 0.8679], ["O", 0.4918, 0.4921, 0.6363], ["O", 0.4907, 0.5009, 0.9609], ["Ga", 0.4526, 0.5053, 0.7242], ["O", 0.4631, 0.5794, 0.8968], ["O", 0.6931, 0.1899, 0.89], ["Ga", 0.6098, 0.1356, 0.7626], ["O", 0.2837, 0.9946, 0.6868], ["N", 0.9428, 0.121, 0.9108], ["O", 0.5502, 0.7047, 0.7393], ["N", 0.8502, 0.1849, 0.6372], ["Ga", 0.4668, 0.8172, 0.728], ["Ga", 0.6234, 0.4708, 0.6631], ["O", 0.2628, 0.6796, 0.8236], ["N", 0.9982, 0.5023, 0.963], ["O", 0.3117, 0.2491, 0.8096], ["O", 0.9404, 0.1383, 0.7427], ["O", 0.5486, 0.5829, 0.6872], ["O", 0.1783, 0.8337, 0.6378], ["N", 0.7746, 0.9476, 0.6869], ["O", 0.6595, 0.3357, 0.636], ["O", 0.8604, 0.5782, 0.7874], ["Ga", 0.2751, 0.4178, 0.89], ["O", 0.5594, 0.5485, 0.8354], ["N", 0.301, 0.2805, 0.7262], ["N", 0.3853, 0.1035, 0.9125], ["O", 0.5624, 0.8666, 0.7966], ["Ga", 0.7183, 0.0057, 0.8238], ["N", 0.5224, 0.003, 0.6409], ["O", 0.9752, 0.4943, 0.6353], ["O", 0.3359, 0.1708, 0.9657], ["Zr", 0.3523, 0.5542, 0.664], ["Ga", 0.8767, 0.9322, 0.887], ["Ga", 0.3334, 0.1096, 0.8315], ["Zr", 0.8087, 0.6516, 0.8224], ["O", 0.8742, 0.8252, 0.7396], ["O", 0.3318, 0.6561, 0.962], ["Ga", 0.1276, 0.2871, 0.7217], ["Zr", 0.513, 0.7306, 0.9306], ["Zr", 0.9579, 0.9432, 0.776], ["O", 0.5883, 0.4125, 0.8956], ["N", 0.7904, 0.2468, 0.6898], ["N", 0.0186, 0.8809, 0.9034], ["N", 0.8931, 0.5235, 0.9042], ["O", 0.1911, 0.3863, 0.6371], ["N", 0.0836, 0.5665, 0.6846], ["N", 0.4284, 0.7898, 0.6866], ["O", 0.745, 0.4417, 0.8428], ["O", 0.158, 0.3472, 0.963], ["O", 0.6637, 0.8147, 0.6344], ["Ga", 0.7345, 0.3696, 0.707], ["O", 0.562, 0.9402, 0.8498], ["Ga", 0.0734, 0.1766, 0.8396], ["Zr", 0.4808, 0.3251, 0.9349], ["O", 0.6584, 0.841, 0.9654], ["Ga", 0.2776, 0.9224, 0.7633], ["Ga", 0.1622, 0.5882, 0.7213], ["O", 0.5629, 0.4472, 0.7468], ["Ga", 0.9845, 0.3717, 0.6671], ["N", 0.1702, 0.8473, 0.9614], ["Ga", 0.15, 0.9815, 0.6575], ["Ga", 0.1502, 0.5148, 0.9433], ["Ga", 0.2107, 0.0093, 0.8895], ["Ga", 0.9148, 0.081, 0.6601], ["O", 0.718, 0.8476, 0.9131], ["O", 0.9276, 0.3411, 0.8579], ["N", 0.2126, 0.3858, 0.8501], ["N", 0.8703, 0.0471, 0.8527], ["Ga", 0.7416, 0.3814, 0.882], ["O", 0.5716, 0.3058, 0.7904], ["O", 0.2691, 0.2849, 0.9155], ["Zr", 0.8021, 0.7607, 0.7007], ["N", 0.7301, 0.1679, 0.799], ["Zr", 0.9454, 0.28, 0.7787], ["Zr", 0.3732, 0.2493, 0.7674], ["Ga", 0.8406, 0.4925, 0.9442], ["Ga", 0.3821, 0.1635, 0.7088], ["Ga", 0.9479, 0.6957, 0.8865], ["O", 0.8224, 0.1551, 0.9644], ["O", 0.0051, 0.6578, 0.8477], ["Ga", 0.1504, 0.8301, 0.8307], ["O", 0.0858, 0.4173, 0.7456], ["N", 0.6571, 0.3529, 0.9597], ["Ga", 0.6588, 0.271, 0.8224], ["O", 0.3029, 0.1423, 0.6372], ["O", 0.2832, 0.5041, 0.7072], ["O", 0.0443, 0.2385, 0.6846], ["O", 0.1814, 0.0971, 0.8555], ["O", 0.7615, 0.3264, 0.7471], ["Ga", 0.1001, 0.1875, 0.9378], ["Zr", 0.4763, 0.0086, 0.884], ["Ga", 0.6804, 0.1863, 0.6543], ["O", 0.3444, 0.6865, 0.634], ["O", 0.5097, 0.1753, 0.8485], ["Ga", 0.5602, 0.7024, 0.781]]}, "structure_after_r2scan": {"lattice_angstrom": [[9.228, 5.328, 0.0], [-9.228, 5.328, 0.0], [0.0, 0.0, 45.666]], "sites_fractional": [["Si", 0.9956, 0.4976, 0.5996], ["Si", 0.1714, 0.8312, 0.6001], ["Si", 0.0025, 0.0016, 0.5996], ["Si", 0.172, 0.3438, 0.6015], ["Si", 0.3361, 0.6694, 0.5985], ["Si", 0.3287, 0.162, 0.6022], ["Si", 0.5004, 0.4974, 0.5997], ["Si", 0.6662, 0.8273, 0.5992], ["Si", 0.507, 0.9995, 0.6016], ["Si", 0.6669, 0.3344, 0.5995], ["Si", 0.8328, 0.6625, 0.6011], ["Si", 0.8412, 0.17, 0.5998], ["C", 0.1659, 0.6646, 0.5864], ["C", 0.3375, 0.9993, 0.5876], ["C", 0.1677, 0.1711, 0.5874], ["C", 0.3376, 0.503, 0.586], ["C", 0.5031, 0.8348, 0.5858], ["C", 0.4972, 0.3291, 0.5872], ["C", 0.6681, 0.6629, 0.5861], ["C", 0.8344, 0.9983, 0.5867], ["C", 0.6704, 0.1677, 0.5872], ["C", 0.8321, 0.4992, 0.5855], ["C", 0.003, 0.833, 0.5878], ["C", 0.0043, 0.3363, 0.5861], ["Si", 0.1662, 0.6662, 0.5449], ["Si", 0.3345, 1.0, 0.5456], ["Si", 0.167, 0.1682, 0.5455], ["Si", 0.334, 0.5002, 0.5448], ["Si", 0.5006, 0.834, 0.5448], ["Si", 0.499, 0.3322, 0.5454], ["Si", 0.6669, 0.6655, 0.545], ["Si", 0.8336, 0.9998, 0.5451], ["Si", 0.667, 0.1667, 0.5453], ["Si", 0.8327, 0.4998, 0.5447], ["Si", 0.0004, 0.8329, 0.5455], ["Si", 0.001, 0.3339, 0.545], ["C", 0.1667, 0.5, 0.5313], ["C", 0.3333, 0.8333, 0.5313], ["C", 0.1667, 1.0, 0.5313], ["C", 0.3333, 0.3333, 0.5313], ["C", 0.5, 0.6667, 0.5313], ["C", 0.5, 0.1667, 0.5313], ["C", 0.6667, 0.5, 0.5313], ["C", 0.8333, 0.8333, 0.5313], ["C", 0.6667, 1.0, 0.5313], ["C", 0.8333, 0.3333, 0.5313], ["C", 0.0, 0.6667, 0.5313], ["C", 0.0, 0.1667, 0.5313], ["Si", 0.1667, 0.5, 0.4898], ["Si", 0.3333, 0.8333, 0.4898], ["Si", 0.1667, 1.0, 0.4898], ["Si", 0.3333, 0.3333, 0.4898], ["Si", 0.5, 0.6667, 0.4898], ["Si", 0.5, 0.1667, 0.4898], ["Si", 0.6667, 0.5, 0.4898], ["Si", 0.8333, 0.8333, 0.4898], ["Si", 0.6667, 1.0, 0.4898], ["Si", 0.8333, 0.3333, 0.4898], ["Si", 0.0, 0.6667, 0.4898], ["Si", 0.0, 0.1667, 0.4898], ["C", 0.1667, 0.6667, 0.476], ["C", 0.3333, 0.0, 0.476], ["C", 0.1667, 0.1667, 0.476], ["C", 0.3333, 0.5, 0.476], ["C", 0.5, 0.8333, 0.476], ["C", 0.5, 0.3333, 0.476], ["C", 0.6667, 0.6667, 0.476], ["C", 0.8333, 0.0, 0.476], ["C", 0.6667, 0.1667, 0.476], ["C", 0.8333, 0.5, 0.476], ["C", 0.0, 0.8333, 0.476], ["C", 0.0, 0.3333, 0.476], ["Si", 0.1667, 0.6667, 0.4347], ["Si", 0.3333, 0.0, 0.4347], ["Si", 0.1667, 0.1667, 0.4347], ["Si", 0.3333, 0.5, 0.4347], ["Si", 0.5, 0.8333, 0.4347], ["Si", 0.5, 0.3333, 0.4347], ["Si", 0.6667, 0.6667, 0.4347], ["Si", 0.8333, 0.0, 0.4347], ["Si", 0.6667, 0.1667, 0.4347], ["Si", 0.8333, 0.5, 0.4347], ["Si", 0.0, 0.8333, 0.4347], ["Si", 0.0, 0.3333, 0.4347], ["C", 1.0, 0.5, 0.421], ["C", 0.1667, 0.8333, 0.421], ["C", 0.0, 0.0, 0.421], ["C", 0.1667, 0.3333, 0.421], ["C", 0.3333, 0.6667, 0.421], ["C", 0.3333, 0.1667, 0.421], ["C", 0.5, 0.5, 0.421], ["C", 0.6667, 0.8333, 0.421], ["C", 0.5, 1.0, 0.421], ["C", 0.6667, 0.3333, 0.421], ["C", 0.8333, 0.6667, 0.421], ["C", 0.8333, 0.1667, 0.421], ["Si", 1.0, 0.5, 0.3796], ["Si", 0.1667, 0.8333, 0.3796], ["Si", 0.0, 0.0, 0.3796], ["Si", 0.1667, 0.3333, 0.3796], ["Si", 0.3333, 0.6667, 0.3796], ["Si", 0.3333, 0.1667, 0.3796], ["Si", 0.5, 0.5, 0.3796], ["Si", 0.6667, 0.8333, 0.3796], ["Si", 0.5, 1.0, 0.3796], ["Si", 0.6667, 0.3333, 0.3796], ["Si", 0.8333, 0.6667, 0.3796], ["Si", 0.8333, 0.1667, 0.3796], ["C", 0.1667, 0.6667, 0.3657], ["C", 0.3333, 0.0, 0.3657], ["C", 0.1667, 0.1667, 0.3657], ["C", 0.3333, 0.5, 0.3657], ["C", 0.5, 0.8333, 0.3657], ["C", 0.5, 0.3333, 0.3657], ["C", 0.6667, 0.6667, 0.3657], ["C", 0.8333, 0.0, 0.3657], ["C", 0.6667, 0.1667, 0.3657], ["C", 0.8333, 0.5, 0.3657], ["C", 0.0, 0.8333, 0.3657], ["C", 0.0, 0.3333, 0.3657], ["H", 0.1667, 0.6667, 0.3423], ["H", 0.3333, 0.0, 0.3423], ["H", 0.1667, 0.1667, 0.3423], ["H", 0.3333, 0.5, 0.3423], ["H", 0.5, 0.8333, 0.3423], ["H", 0.5, 0.3333, 0.3423], ["H", 0.6667, 0.6667, 0.3423], ["H", 0.8333, 0.0, 0.3423], ["H", 0.6667, 0.1667, 0.3423], ["H", 0.8333, 0.5, 0.3423], ["H", 0.0, 0.8333, 0.3423], ["H", 0.0, 0.3333, 0.3423], ["Si", 0.998, 0.4989, 0.0001], ["Si", 0.1659, 0.8332, 0.9993], ["Si", 0.9969, 0.0009, 0.0001], ["Si", 0.1619, 0.3344, 0.0001], ["Si", 0.3305, 0.6649, 0.9994], ["Si", 0.3318, 0.1663, 0.0017], ["Si", 0.4962, 0.4986, 0.9977], ["Si", 0.6628, 0.8328, 0.0016], ["Si", 0.4995, 0.0003, 0.0006], ["Si", 0.6624, 0.3332, 0.9981], ["Si", 0.8331, 0.6665, 0.9993], ["Si", 0.8287, 0.1649, 0.9996], ["C", 0.1663, 0.6665, 0.0134], ["C", 0.3318, 0.9994, 0.0144], ["C", 0.1641, 0.1678, 0.0133], ["C", 0.3314, 0.4993, 0.0129], ["C", 0.496, 0.831, 0.0139], ["C", 0.4979, 0.3348, 0.0134], ["C", 0.6642, 0.6645, 0.0124], ["C", 0.8305, 0.9989, 0.0142], ["C", 0.6649, 0.1683, 0.0134], ["C", 0.8305, 0.4994, 0.0131], ["C", 0.9982, 0.8335, 0.0133], ["C", 0.9966, 0.3316, 0.014], ["Si", 0.167, 0.6668, 0.0548], ["Si", 0.3331, 0.9996, 0.0553], ["Si", 0.1659, 0.1669, 0.0551], ["Si", 0.3331, 0.4998, 0.0547], ["Si", 0.4986, 0.8325, 0.0552], ["Si", 0.5002, 0.334, 0.0548], ["Si", 0.6661, 0.6655, 0.0546], ["Si", 0.8329, 0.9998, 0.0553], ["Si", 0.6665, 0.1676, 0.0547], ["Si", 0.8326, 0.4996, 0.0546], ["Si", 0.9995, 0.8331, 0.0548], ["Si", 0.9992, 0.3328, 0.0551], ["C", 0.1667, 0.5, 0.0688], ["C", 0.3333, 0.8333, 0.0688], ["C", 0.1667, 1.0, 0.0688], ["C", 0.3333, 0.3333, 0.0688], ["C", 0.5, 0.6667, 0.0688], ["C", 0.5, 0.1667, 0.0688], ["C", 0.6667, 0.5, 0.0688], ["C", 0.8333, 0.8333, 0.0688], ["C", 0.6667, 1.0, 0.0688], ["C", 0.8333, 0.3333, 0.0688], ["C", 0.0, 0.6667, 0.0688], ["C", 0.0, 0.1667, 0.0688], ["Si", 0.1667, 0.5, 0.1103], ["Si", 0.3333, 0.8333, 0.1103], ["Si", 0.1667, 1.0, 0.1103], ["Si", 0.3333, 0.3333, 0.1103], ["Si", 0.5, 0.6667, 0.1103], ["Si", 0.5, 0.1667, 0.1103], ["Si", 0.6667, 0.5, 0.1103], ["Si", 0.8333, 0.8333, 0.1103], ["Si", 0.6667, 1.0, 0.1103], ["Si", 0.8333, 0.3333, 0.1103], ["Si", 0.0, 0.6667, 0.1103], ["Si", 0.0, 0.1667, 0.1103], ["C", 0.1667, 0.6667, 0.1241], ["C", 0.3333, 0.0, 0.1241], ["C", 0.1667, 0.1667, 0.1241], ["C", 0.3333, 0.5, 0.1241], ["C", 0.5, 0.8333, 0.1241], ["C", 0.5, 0.3333, 0.1241], ["C", 0.6667, 0.6667, 0.1241], ["C", 0.8333, 0.0, 0.1241], ["C", 0.6667, 0.1667, 0.1241], ["C", 0.8333, 0.5, 0.1241], ["C", 0.0, 0.8333, 0.1241], ["C", 0.0, 0.3333, 0.1241], ["Si", 0.1667, 0.6667, 0.1654], ["Si", 0.3333, 0.0, 0.1654], ["Si", 0.1667, 0.1667, 0.1654], ["Si", 0.3333, 0.5, 0.1654], ["Si", 0.5, 0.8333, 0.1654], ["Si", 0.5, 0.3333, 0.1654], ["Si", 0.6667, 0.6667, 0.1654], ["Si", 0.8333, 0.0, 0.1654], ["Si", 0.6667, 0.1667, 0.1654], ["Si", 0.8333, 0.5, 0.1654], ["Si", 0.0, 0.8333, 0.1654], ["Si", 0.0, 0.3333, 0.1654], ["C", 1.0, 0.5, 0.1791], ["C", 0.1667, 0.8333, 0.1791], ["C", 0.0, 0.0, 0.1791], ["C", 0.1667, 0.3333, 0.1791], ["C", 0.3333, 0.6667, 0.1791], ["C", 0.3333, 0.1667, 0.1791], ["C", 0.5, 0.5, 0.1791], ["C", 0.6667, 0.8333, 0.1791], ["C", 0.5, 1.0, 0.1791], ["C", 0.6667, 0.3333, 0.1791], ["C", 0.8333, 0.6667, 0.1791], ["C", 0.8333, 0.1667, 0.1791], ["Si", 1.0, 0.5, 0.2205], ["Si", 0.1667, 0.8333, 0.2205], ["Si", 0.0, 0.0, 0.2205], ["Si", 0.1667, 0.3333, 0.2205], ["Si", 0.3333, 0.6667, 0.2205], ["Si", 0.3333, 0.1667, 0.2205], ["Si", 0.5, 0.5, 0.2205], ["Si", 0.6667, 0.8333, 0.2205], ["Si", 0.5, 1.0, 0.2205], ["Si", 0.6667, 0.3333, 0.2205], ["Si", 0.8333, 0.6667, 0.2205], ["Si", 0.8333, 0.1667, 0.2205], ["C", 0.1667, 0.6667, 0.2344], ["C", 0.3333, 0.0, 0.2344], ["C", 0.1667, 0.1667, 0.2344], ["C", 0.3333, 0.5, 0.2344], ["C", 0.5, 0.8333, 0.2344], ["C", 0.5, 0.3333, 0.2344], ["C", 0.6667, 0.6667, 0.2344], ["C", 0.8333, 0.0, 0.2344], ["C", 0.6667, 0.1667, 0.2344], ["C", 0.8333, 0.5, 0.2344], ["C", 0.0, 0.8333, 0.2344], ["C", 0.0, 0.3333, 0.2344], ["H", 0.1667, 0.6667, 0.2578], ["H", 0.3333, 0.0, 0.2578], ["H", 0.1667, 0.1667, 0.2578], ["H", 0.3333, 0.5, 0.2578], ["H", 0.5, 0.8333, 0.2578], ["H", 0.5, 0.3333, 0.2578], ["H", 0.6667, 0.6667, 0.2578], ["H", 0.8333, 0.0, 0.2578], ["H", 0.6667, 0.1667, 0.2578], ["H", 0.8333, 0.5, 0.2578], ["H", 0.0, 0.8333, 0.2578], ["H", 0.0, 0.3333, 0.2578], ["O", 0.5473, 0.2886, 0.6894], ["O", 0.1613, 0.9999, 0.7634], ["Ga", 0.8561, 0.1674, 0.8828], ["Ga", 0.7157, 0.4414, 0.7667], ["Ga", 0.4221, 0.8507, 0.8192], ["O", 0.9975, 0.8278, 0.68], ["Ga", 0.2338, 0.5664, 0.7823], ["O", 0.0032, 0.8331, 0.8134], ["N", 0.2802, 0.7296, 0.7501], ["O", 0.4948, 0.9952, 0.9652], ["O", 0.1675, 0.4961, 0.9024], ["N", 0.7901, 0.5451, 0.6907], ["Ga", 0.7939, 0.0891, 0.713], ["Ga", 0.5986, 0.5558, 0.8751], ["O", 0.0623, 0.4264, 0.8048], ["N", 0.3187, 0.9395, 0.8037], ["Zr", 0.0965, 0.4957, 0.8519], ["N", 0.3784, 0.5123, 0.7859], ["Ga", 0.3482, 0.8738, 0.6637], ["N", 0.2725, 0.9031, 0.8624], ["Ga", 0.0078, 0.8434, 0.9462], ["O", 0.0088, 0.0042, 0.6365], ["O", 0.4475, 0.8375, 0.9111], ["O", 0.9997, 0.1227, 0.7983], ["Ga", 0.8135, 0.9966, 0.9442], ["O", 0.7481, 0.7445, 0.7941], ["Ga", 0.9625, 0.6264, 0.6658], ["O", 0.8256, 0.644, 0.6367], ["O", 0.6294, 0.9921, 0.7375], ["O", 0.8471, 0.671, 0.9623], ["Ga", 0.6042, 0.8814, 0.6634], ["N", 0.4329, 0.0931, 0.7462], ["Ga", 0.3404, 0.9886, 0.9475], ["Ga", 0.3665, 0.4251, 0.8225], ["N", 0.9905, 0.0029, 0.9614], ["O", 0.79, 0.702, 0.8679], ["O", 0.4904, 0.4868, 0.6363], ["O", 0.4888, 0.4968, 0.961], ["Ga", 0.4552, 0.4916, 0.7235], ["O", 0.4606, 0.5694, 0.8969], ["O", 0.6893, 0.1752, 0.8909], ["Ga", 0.6111, 0.124, 0.7622], ["O", 0.2876, 0.9869, 0.6864], ["N", 0.9413, 0.1097, 0.9109], ["O", 0.5476, 0.6889, 0.7394], ["N", 0.8531, 0.1818, 0.6374], ["Ga", 0.4702, 0.8057, 0.7278], ["Ga", 0.6247, 0.4649, 0.663], ["O", 0.2533, 0.6685, 0.8214], ["N", 0.9967, 0.4984, 0.9631], ["O", 0.3102, 0.2305, 0.8098], ["O", 0.9446, 0.1434, 0.7411], ["O", 0.5494, 0.5736, 0.6871], ["O", 0.1788, 0.829, 0.6375], ["N", 0.7762, 0.9408, 0.6867], ["O", 0.6607, 0.3319, 0.6361], ["O", 0.8643, 0.5584, 0.7885], ["Ga", 0.2724, 0.4076, 0.8903], ["O", 0.5572, 0.5319, 0.8358], ["N", 0.3045, 0.2719, 0.7266], ["N", 0.381, 0.0908, 0.9122], ["O", 0.5696, 0.8504, 0.7967], ["Ga", 0.7173, 0.9932, 0.8242], ["N", 0.5244, 0.9977, 0.641], ["O", 0.9752, 0.4911, 0.6351], ["O", 0.3343, 0.1648, 0.9656], ["Zr", 0.3557, 0.5494, 0.6634], ["Ga", 0.8752, 0.9198, 0.8878], ["Ga", 0.3281, 0.0863, 0.8328], ["Zr", 0.8081, 0.6325, 0.8232], ["O", 0.876, 0.8166, 0.7397], ["O", 0.3296, 0.6509, 0.962], ["Ga", 0.1331, 0.2825, 0.721], ["Zr", 0.5106, 0.7204, 0.9311], ["Zr", 0.961, 0.923, 0.7775], ["O", 0.5808, 0.3979, 0.8956], ["N", 0.7908, 0.24, 0.6896], ["N", 0.0151, 0.8664, 0.9038], ["N", 0.8819, 0.5083, 0.9051], ["O", 0.1877, 0.3842, 0.6372], ["N", 0.0827, 0.5574, 0.6845], ["N", 0.4314, 0.7813, 0.6865], ["O", 0.7442, 0.4276, 0.8433], ["O", 0.1554, 0.3414, 0.9631], ["O", 0.6605, 0.8064, 0.6344], ["Ga", 0.7366, 0.3629, 0.707], ["O", 0.5563, 0.9254, 0.8491], ["Ga", 0.0691, 0.1612, 0.8399], ["Zr", 0.4784, 0.3183, 0.9357], ["O", 0.6559, 0.8362, 0.9654], ["Ga", 0.2814, 0.9112, 0.7626], ["Ga", 0.1664, 0.5814, 0.7205], ["O", 0.5655, 0.4363, 0.7471], ["Ga", 0.9882, 0.3648, 0.6655], ["N", 0.1678, 0.8424, 0.9617], ["Ga", 0.1537, 0.9769, 0.6573], ["Ga", 0.1464, 0.5067, 0.9431], ["Ga", 0.2061, 0.9969, 0.8896], ["Ga", 0.9161, 0.0744, 0.6599], ["O", 0.7148, 0.8373, 0.9132], ["O", 0.9186, 0.3229, 0.8574], ["N", 0.2111, 0.3709, 0.8503], ["N", 0.8669, 0.0333, 0.853], ["Ga", 0.7336, 0.3658, 0.8827], ["O", 0.5733, 0.2966, 0.7905], ["O", 0.2664, 0.2758, 0.9161], ["Zr", 0.8075, 0.756, 0.7006], ["N", 0.7287, 0.1544, 0.7989], ["Zr", 0.9414, 0.2627, 0.7783], ["Zr", 0.3765, 0.2379, 0.7681], ["Ga", 0.8365, 0.4851, 0.9449], ["Ga", 0.3851, 0.1538, 0.7089], ["Ga", 0.9451, 0.6809, 0.8871], ["O", 0.8236, 0.1509, 0.9643], ["O", 0.007, 0.6423, 0.8493], ["Ga", 0.1552, 0.8057, 0.8296], ["O", 0.1004, 0.4203, 0.7482], ["N", 0.6534, 0.3471, 0.9602], ["Ga", 0.6576, 0.2578, 0.8224], ["O", 0.3039, 0.1397, 0.6374], ["O", 0.2828, 0.4921, 0.7064], ["O", 0.0459, 0.2311, 0.6843], ["O", 0.1778, 0.0875, 0.8561], ["O", 0.7642, 0.3152, 0.7471], ["Ga", 0.0981, 0.1802, 0.9383], ["Zr", 0.4752, 0.9977, 0.8841], ["Ga", 0.6809, 0.1818, 0.6542], ["O", 0.3426, 0.6834, 0.6343], ["O", 0.5103, 0.1647, 0.8485], ["Ga", 0.5611, 0.6833, 0.781]]}, "definitions": "The barrier for holes is the channel's valence edge less the insulator's, and that for electrons is the insulator's conduction edge less the channel's. By our own rule, the glass's valence edge passes over one filled level for every 20 anions, which in oxides usually puts it 0.2 to 0.7 eV under the highest, and with nitrogen can put it further. Its conduction edge passes over up to as many empty levels that are spread over fewer than ten atoms.", "run_times": ["r²SCAN and HSE06 on the channel's crystal (8 atoms): 8 s on 16 vCPUs (Intel Xeon).", "melt, quench and vibrations of the glass with PET-MAD, 6 runs (122 atoms): 2,583 to 2,715 s each on 4 vCPUs (AMD EPYC).", "r²SCAN relaxation of the glass in the DFT code, 6 runs (122 atoms): 161 to 732 s each on 16 vCPUs (AMD EPYC, Intel Xeon).", "levels of the glass in the DFT code, once with HSE06 and twice with dielectric-dependent PBE0, 6 runs (122 atoms): 351 to 738 s each on 16 vCPUs (AMD EPYC, Intel Xeon).", "melt and quench of the insulator on the channel with PET-MAD, 10 runs (298 atoms): 1,247 to 2,070 s each on 16 vCPUs (AMD EPYC, Intel Xeon).", "r²SCAN relaxation of the stack in the DFT code, 10 runs (394 atoms): 254 to 827 s each on 16 vCPUs (AMD EPYC, Intel Xeon)."]}